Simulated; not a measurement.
{"formula": "Hg3CdS4", "space_group": "Pmn2_1", "property": "point defect", "of": {"defect": "V on Cd's site"}, "method": {"name": "HSE06 supercell at one k-point, with the atoms held where r²SCAN+rVV10 left them after a search in PBEsol, and corrected for its size", "program": "VASP 6.6.1, with our DFT code for the band gap and the permittivities, and pydefect 0.10.1 for the correction", "known_error": "Twelve levels of V to Ni in five semiconductors, none an oxide or halide, lay 0.2 eV too near the valence band on average and up to 0.75."}, "notes": ["Where V has a partly filled d or f shell, its levels are less sure, since its structures and spins come from semilocal functionals, and a hybrid too can misplace such a shell.", "Only the nearest neighbours are listed, so longer bonds may be left out."], "caution": "Some of these results are doubtful; see the notes after them.", "structure": {"cell": {"a": 8.323, "b": 7.209, "c": 6.791}, "sites": [["Hg", "2a", 0, 0.1672, 0], ["Hg", "4b", 0.2497, 0.3333, 0.4999], ["Cd", "2a", 0, 0.8327, 0.4997], ["S", "2a", 0, 0.1641, 0.6231], ["S", "2a", 0, 0.8332, 0.1262], ["S", "4b", 0.2486, 0.6673, 0.6229]], "relaxed_in": "r²SCAN+rVV10", "starting_structure": "a calculated one from the Alexandria database"}, "values": {"host_band_gap_eV": 0.89, "stable_charges": [1, 0], "further_charges_may_be_stable": true, "transition_levels": [{"charges": "+1/0", "above_valence_band_eV": null, "below_conduction_band_eV": null}]}, "ground_state": {"method": "r²SCAN+rVV10", "program": "our DFT code", "energy_above_hull_meV_per_atom": 36, "magnetic_order": "none"}, "notes_on_the_results": {"notes": ["Charges from +3 to −3 were calculated, in a supercell of 48 atoms whose images lie 9.9 Å apart. There, at one mean-value k-point, away from Γ, VASP relaxed 37 defect structures with PBEsol, and then, with r²SCAN+rVV10, the best at each charge that the defect held. A relaxation stops, often at its first step in the second functional, once it is predicted to gain under 4 meV more in the first or 8 meV in the second, and that gain is counted. One that runs out of steps may have up to 50 meV left. The size correction (after Kumagai and Oba) uses a static permittivity of 15.6 to 16.8 by axis, from our DFT code's perturbation theory with r²SCAN. That functional gives this crystal a direct gap of only 0.31 eV, so the permittivity is a rough one, from a coarse k-mesh that avoids the points of high symmetry.", "VASP then ran HSE06 on seven of the defect's structures and on the perfect cell, with the atoms held. Those are the states that were stable in r²SCAN or might become so, with any other spin that lay lowest in PBEsol but that neither of the two could hold, and the hybrid hasn't tested any other charge. The valence-band top is the perfect cell's highest level, moved by r²SCAN's step from its k-point to the true top, and the gap of 0.9 eV is HSE06's by our DFT code. These values leave out spin–orbit coupling, which narrows the ground state's gap by 0.04 eV.", "As the Fermi level rises through the gap, the defect's charge goes from +1 to 0. (+1/0) isn't settled: at a charge of 0, a further electron may well be held like the one before it, but this method can't show by how much. It isn't known whether the defect can turn negative.", "Counting from the valence-band top, the study from r²SCAN+rVV10's energies, in the same gap, has (+3/+2) at 0.28 eV; (+2/+1) at 0.33 eV; (+1/0) not settled.", "At a charge of +1, with two unpaired electrons and 90% of the atoms' spin on one V, it has 4 S at 2.33 Å, where Cd had 4 S at 2.53 Å.", "In HSE06 some of the charge is in a band at a charge of −1 and −2, so those are left out.", "These further numbers aren't settled. By HSE06's own states, at +3, +2, +1, 0, −1 and −2, (+1/0) lies 0.71 eV inside the conduction band.", "Another form of this crystal is 1 meV per atom lower, so this one may be unstable to a distortion that this supercell can't hold.", "The remaining notes are on the crystal's structure and ground state.", "In r²SCAN+rVV10, a gap as narrow as this crystal's is often half the real one, or less."]}, "run_times": {"this_property": ["Our DFT code, r²SCAN single point, 2 runs (16 atoms): 17 s (24 k-points) and 50 s (96 k-points) on 4 vCPUs (AMD EPYC).", "Our DFT code, r²SCAN single point with band energies (16 atoms, 72 k-points, bands at 93 k-points): 28 s on 16 vCPUs (AMD EPYC).", "Our DFT code, r²SCAN single point with band energies (16 atoms, 72 k-points, bands at 4 k-points): 35 s on 4 vCPUs (AMD EPYC).", "Our DFT code, HSE06 single point (16 atoms, 54 k-points): 2.0 min on 32 vCPUs (AMD EPYC).", "Our DFT code, r²SCAN single point with band energies (16 atoms, 54 k-points, bands at 4 k-points): 30 s on 4 vCPUs (AMD EPYC).", "Our DFT code, r²SCAN DFPT permittivity and Born charges with their ground state (16 atoms, 24 k-points): 4.3 min on 16 vCPUs (AMD EPYC).", "Our DFT code, r²SCAN DFPT Γ-point phonons with their ground state (16 atoms, 24 k-points): 37 min on 16 vCPUs (AMD EPYC).", "pydefect, finite-size charge corrections, 52 runs: 2 to 3 s each on 4 vCPUs, summing to 1.8 min.", "Its runs, timed or not, include those on the perfect crystal, and the semilocal search for the defect's structures."]}}